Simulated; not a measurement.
{"film": "amorphous In–Zn oxide (In:Zn = 1:3)", "defect": "an oxygen vacancy", "method": "Plane-wave PAW DFT in VASP 6.6.1, with the potentials In_d, Ga_d_GW, Zn, O and H, at 450 eV, in a periodic amorphous cell of about 72 metal atoms, made self-consistent at the one k-point (¼, ¼, ¼). Each run begins with a rough one in PBEsol, which in a charged cell gives a BRMIX warning, as it starts from neutral atoms. Every run is a single point at a structure that r²SCAN relaxed in our DFT code, in a cell that a learned potential had quenched. A defect's structure is a minimum from a search about one site. It needn't be the lowest there, nor its charge the stable one. The cell has one defect for about 100 O, and a uniform background cancels any charge. Its O are matched to the perfect film's by the least movement, which also names any vacant site, and a distance from the defect is from the nearest of that site and its H. The O K edge is the absorption of X-rays by one O's 1s electron, in the dipole approximation, as the mean of three polarisations. The cell is made self-consistent, without spin, with a whole 1s electron or half of one taken from that O and from the cell, in the meta-GGA r²SCAN or LAK. With that density held, the empty levels are found at four special k-points. A line's energy is its level, plus the cost in total energy of the whole hole in the same functional, plus one constant for each method, which puts crystalline ZnO's highest peak at 537.6 eV, the median of seven published spectra, which span 1.1 eV. Lines are Gaussians, 1 eV wide at half height, and there are no vibrations or excitations of a second electron. Everything is for 528 to 548 eV. The edge is where the cross-section first reaches 0.25 Mb, the mean energy is weighted by it, and a peak is a maximum that stands out by 3% of the highest. An initial-state shift is the depth of r²SCAN's 1s level with no hole, less the mean in the perfect cell. For that, the levels of the half of the atoms that lie furthest from the defect are aligned with the perfect cell's. The O is the hydroxyl's, or at a vacancy the one within 4 Å whose level the vacancy changes most, up or down. It's compared with the O at the same site of the perfect film. A film's spectrum would be the mean over all its O. In, Ga and Zn count as bonded to O within 2.65, 2.35 and 2.5 Å, and to H within 2.45, 2.2 and 2.25, and H to O within 1.3.", "film's_making": "The film is modelled by 7 cubic, periodic and stoichiometric cells of 153 atoms, with no surface and no hydrogen of their own. A learned potential cooled each from a melt, at 30 K/ps from 1,900 to 700 K, at no pressure. Most compositions were cooled more slowly, but those like this one then tend to crystallise. 3 more of this film's cells were dropped for beginning to crystallise. r²SCAN relaxed the cells to zero pressure, though a cube keeps a shear stress of about 1 GPa, and aged them: it put a vacancy (neutral, and +2) or a proton at each O, or a hydride beside each metal atom, relaxed, undid that and relaxed again, and kept any form that was over 0.04 eV lower with no O–O or metal–metal bond. A wider search can still find lower ones. A sputtered or ALD film isn't made so, and its structure may differ.", "known_errors": "At three sites in r²SCAN with a whole hole, a 3×3×3 mesh in place of the four k-points changed the cross-section by 1% on average, and moved the edge and peaks by at most 0.1 eV, though a faint peak can come or go. No larger cell was tried, and no second code has repeated a spectrum.", "lab_check": "Six measured peaks of crystalline β-Ga₂O₃, In₂O₃ and Mg(OH)₂ were compared with our nearest ones. On the scale that we had fixed beforehand, from the highest peaks of ZnO and MgO, r²SCAN's with a whole hole were 1.0 eV off on average, or 30% of the peaks' spacing, which misses our bar of 15%. That matched different peaks of MgO, so after seeing the spectra we set the scale here on ZnO alone. On it the miss is 0.5 eV (15%) with a whole hole in either functional, which is no fresh test. Half a hole does as well on the oxides, but gives no separate first peak in the hydroxide. The heights weren't checked, and we found no measured spectrum of a film like these or of a defect.", "series": "O K edges: oxygen vacancies in amorphous In–Zn oxide (In:Zn = 1:3)", "cell": {"name": "cell 4, site 77", "atoms_with_no_defect": "In18 Zn54 O81", "side_Å": 12.36, "film's_density_g/cm³": 6.03}, "charge": "0", "metals_about_the_vacant_site_in_the_perfect_film": "InZn3", "atoms_within_4_Å_of_the_defect_or_described_below,_by_their_numbers_in_this_cell,_xyz_in_Å": "the vacant site: 0.00 0.00 0.00; Zn 47: -0.76 -1.06 1.12; In 12: 0.72 1.24 1.23; Zn 24: 1.44 -1.02 -1.07; Zn 20: -1.58 0.33 -1.77; O 129: -0.61 2.05 -1.81; O 135: 2.21 0.70 -1.62; O 84: 0.79 -1.62 2.17; O 96: 0.46 -2.73 -0.64; O 116: -2.17 0.08 1.97; O 90: 2.86 0.56 1.32; Zn 50: 1.32 2.42 -1.67; O 124: -2.33 -1.46 -1.69; O 80: -1.22 2.70 1.45; O 102: 1.55 2.97 0.33; O 126: -3.16 1.14 -0.86; O 112: -2.15 -2.53 1.09; Zn 68: -2.93 1.62 1.06; Zn 29: -0.79 3.42 -0.32; O 74: 1.07 -1.39 -3.13; O 121: 2.96 -2.06 -0.26; In 7: -1.57 -3.24 -0.81; O 140: 0.60 1.24 3.49; In 17: 2.93 -1.52 1.83; Zn 64: 3.53 1.35 -0.36", "about_this_form": ["In r²SCAN this form's highest filled level lies over the conduction edge or within 0.3 eV of it, so in a larger cell the band may take its electrons."], "O": "atom 135", "is": "the most changed O within 4 Å", "neighbours_(and_how_many_O_each_metal_has)": "Zn at 1.93 Å (4 O), Zn at 1.94 Å (4 O), Zn at 1.97 Å (4 O), Zn at 1.97 Å (4 O)", "from_the_defect_Å": 2.82, "in_the_perfect_film": "Zn at 1.91 Å (4 O), Zn at 1.91 Å (4 O), Zn at 1.94 Å (4 O), Zn at 2.05 Å (5 O)", "moved_from_there_Å": 0.12, "initial-state_shift_in_r²SCAN_eV": 0.09, "of_which_the_change_from_the_perfect_film_eV": 0.37, "absorption_in_the_perfect_film": {"cross-section_in_Mb_at_every_0.5_eV_from_528_eV": {"r²SCAN, whole hole": "0.00 0.00 0.00 0.00 0.00 0.01 0.03 0.08 0.16 0.25 0.35 0.54 0.81 0.99 1.00 0.97 0.99 1.04 1.01 0.96 0.83 0.73 0.65 0.60 0.58 0.55 0.49 0.45 0.42 0.42 0.46 0.44 0.37 0.34 0.36 0.36 0.32 0.32 0.35 0.37 0.36", "r²SCAN, half a hole": "0.00 0.00 0.00 0.00 0.01 0.04 0.07 0.13 0.19 0.23 0.29 0.45 0.75 0.93 0.91 0.92 0.97 1.12 1.28 1.18 1.01 0.91 0.85 0.82 0.80 0.73 0.66 0.57 0.54 0.59 0.60 0.51 0.45 0.46 0.45 0.40 0.37 0.39 0.42 0.42 0.42", "LAK, whole hole": "0.00 0.00 0.00 0.00 0.00 0.01 0.04 0.09 0.17 0.27 0.38 0.59 0.83 0.96 0.94 0.93 0.97 1.01 0.95 0.89 0.79 0.69 0.63 0.58 0.56 0.53 0.47 0.44 0.40 0.40 0.45 0.43 0.36 0.33 0.35 0.35 0.31 0.31 0.33 0.35 0.36"}, "peaks_in_eV_(and_Mb)": {"r²SCAN, whole hole": "534.7 (1.01), 536.6 (1.04), 543.1 (0.47)", "r²SCAN, half a hole": "537.0 (1.29), 542.8 (0.61)", "LAK, whole hole": "534.6 (0.96), 536.4 (1.01), 543.1 (0.45)"}, "edge_eV": {"r²SCAN, whole hole": 532.49, "r²SCAN, half a hole": 532.67, "LAK, whole hole": 532.42}, "mean_energy_eV": {"r²SCAN, whole hole": 538.79, "r²SCAN, half a hole": 539.12, "LAK, whole hole": 538.73}}, "absorption_with_the_defect": {"cross-section_in_Mb_at_every_0.5_eV_from_528_eV": {"r²SCAN, whole hole": "0.00 0.00 0.00 0.00 0.00 0.02 0.05 0.09 0.18 0.27 0.36 0.55 0.93 1.14 0.99 0.82 0.82 0.92 0.94 0.88 0.80 0.70 0.63 0.59 0.58 0.55 0.49 0.46 0.46 0.45 0.47 0.50 0.45 0.40 0.39 0.37 0.34 0.32 0.34 0.38 0.37", "r²SCAN, half a hole": "0.00 0.00 0.00 0.00 0.03 0.06 0.09 0.16 0.22 0.27 0.35 0.53 0.88 1.13 0.98 0.82 0.82 0.96 1.13 1.14 0.97 0.83 0.77 0.78 0.78 0.71 0.64 0.60 0.56 0.57 0.61 0.58 0.52 0.50 0.47 0.43 0.38 0.39 0.44 0.43 0.41", "LAK, whole hole": "0.00 0.00 0.00 0.00 0.00 0.02 0.05 0.11 0.20 0.28 0.38 0.62 0.99 1.08 0.90 0.76 0.80 0.90 0.89 0.82 0.76 0.67 0.60 0.57 0.56 0.53 0.47 0.44 0.44 0.43 0.45 0.48 0.43 0.39 0.38 0.36 0.33 0.31 0.33 0.37 0.36"}, "peaks_in_eV_(and_Mb)": {"r²SCAN, whole hole": "534.5 (1.14), 536.8 (0.95), 543.4 (0.50)", "r²SCAN, half a hole": "534.5 (1.13), 537.3 (1.17), 543.1 (0.62)", "LAK, whole hole": "534.3 (1.10), 536.7 (0.91), 543.4 (0.48)"}, "edge_eV": {"r²SCAN, whole hole": 532.39, "r²SCAN, half a hole": 532.31, "LAK, whole hole": 532.33}, "mean_energy_eV": {"r²SCAN, whole hole": 538.87, "r²SCAN, half a hole": 539.1, "LAK, whole hole": 538.8}}, "change_from_the_perfect_film_eV": {"edge": {"r²SCAN, whole hole": -0.1, "r²SCAN, half a hole": -0.36, "LAK, whole hole": -0.09}, "mean energy": {"r²SCAN, whole hole": 0.08, "r²SCAN, half a hole": -0.02, "LAK, whole hole": 0.07}}, "run_times": ["r²SCAN ground state, with core levels and field gradients, in VASP, 2 runs (152 to 153 atoms): 337 to 417 s each on 16 vCPUs (AMD EPYC).", "r²SCAN single point with a core hole, and its absorption at that density, in VASP, 2 runs (152 to 153 atoms): 1,106 to 1,843 s each on 16 vCPUs (AMD EPYC, Intel Xeon).", "r²SCAN single point with half a core hole, and its absorption at that density, in VASP, 2 runs (152 to 153 atoms): 1,345 to 1,486 s each on 16 vCPUs (AMD EPYC, Intel Xeon).", "LAK single point with a core hole, and its absorption at that density, in VASP, 2 runs (152 to 153 atoms): 1,416 to 1,818 s each on 16 vCPUs (AMD EPYC).", "LAK ground state, with core levels and field gradients, in VASP, 2 runs (152 to 153 atoms): 448 to 659 s each on 16 vCPUs (AMD EPYC)."]}